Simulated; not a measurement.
{"formula": "K2ThGe2O6", "space_group": "C2/m", "property": "Bader charges", "method": {"name": "r²SCAN, with Bader's analysis of the density", "program": "our DFT code", "known_error": "In our tests on over 100 crystals, our DFT code's and VASP's mean charges of an element differed by 0.01 e in the median, and by about 0.3 e at most, in perchlorates, where our DFT code's match a calculation with all the electrons."}, "notes": ["A Bader charge is not an oxidation state: in a salt it's usually smaller, and in an alloy it also counts how the atoms share the space.", "Our own script averages the atoms' charges, and gives any maximum of the density on a bond between two like atoms of a non-metal or metalloid to those atoms.", "The values leave out spin–orbit coupling.", "The remaining notes are on the crystal's structure and ground state.", "The gap in r²SCAN is typically 20 to 30% too narrow, by our tests."], "structure": {"cell": {"a": 10.286, "b": 6.067, "c": 7.142, "beta": 122.63}, "sites": [["K", "4i", 0.2074, 0, 0.6838], ["Th", "2a", 0, 0, 0], ["Ge", "4i", 0.4609, 0, 0.3077], ["O", "4i", 0.2585, 0, 0.1291], ["O", "8j", 0.0388, 0.2628, 0.2597]], "relaxed_in": "r²SCAN", "starting_structure": "a calculated one from the Alexandria database"}, "values": {"mean_charges_e": {"K": 0.86, "Th": 2.82, "Ge": 1.8, "O": -1.36}, "mean_basin_volumes_Å3": {"K": 19.9, "Th": 18.4, "Ge": 11.7, "O": 17.7}}, "ground_state": {"method": "r²SCAN", "program": "our DFT code", "energy_above_hull_meV_per_atom": 32, "magnetic_order": "none"}, "run_times": {"this_property": ["Our DFT code, r²SCAN single point with Bader charges (11 atoms, 216 k-points): 24 s on 4 vCPUs (Intel Xeon)."]}}